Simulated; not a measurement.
{"formula": "BaZn2Sb2", "space_group": "Pnma", "property": "surface energy and work function", "of": {"face": "(1 0 1)", "termination": "Zn (out of BaZn), with Ba (out of BaZn) at 1.06 Å and Sb at 1.41 Å beneath it as cut"}, "method": {"name": "r²SCAN+rVV10 on a slab", "program": "dft", "known_error": "In our r²SCAN tests, work functions were 0.2 eV too low on average and up to 0.7 (37 faces of 16 crystals), and five elements' mean surface energies within 21% of measurement; compounds' are untested."}, "notes": ["The surface stress is rough: in our test on one face of a metal, it went from 0.8 to 1.9 N/m with the mesh and the thickness.", "The cut isn't flat, but goes round some atoms.", "The slab is bare and stoichiometric. A learned potential (PET-OMat) chose its cut and starting positions, from which r²SCAN+rVV10 relaxed it. A reconstruction may have been missed, and no other thickness was tried.", "The values leave out spin–orbit coupling."], "caution": "Some of these results are doubtful; see the notes after them.", "structure": {"cell": {"a": 10.523, "b": 4.495, "c": 11.578}, "sites": [["Ba", "4c", 0.2452, 0.25, 0.1775], ["Zn", "4c", 0.0516, 0.25, 0.8801], ["Zn", "4c", 0.0975, 0.25, 0.4513], ["Sb", "4c", 0.3501, 0.25, 0.4628], ["Sb", "4c", 0.476, 0.25, 0.8385]], "relaxed_in": "r²SCAN+rVV10", "starting_structure": "a calculated one from the Materials Project", "slab": {"atoms": 40, "thickness_A": 15.6, "surface_cell": {"a": 4.5, "b": 15.65, "gamma": 90.0}}}, "values": {"surface_energy_J_per_m2": 0.65, "work_function_eV": null, "tensile_surface_stress_averaged_over_directions_N_per_m": 0.3, "outer_atoms_move_out_from_slab_middle_A": {"Zn": -1.36}}, "ground_state": {"method": "r²SCAN+rVV10", "program": "dft", "energy_above_hull_meV_per_atom": 0, "magnetic_order": "none"}, "notes_on_the_results": {"notes": ["The crystal has next to no gap, but the slab has one of 0.21 eV, and its Fermi level is taken at the middle of that. So its levels are unreliable, and aren't given as values.", "Relaxing forms new Zn–Sb bonds of 2.73 Å in place of severed ones.", "It moves Zn atoms by up to 2.0 Å, so the values are of a face that has rearranged, and may no longer end as it was cut.", "The cut breaks 19.9 Ba–Zn (3.53 to 3.91 Å), 8.5 Ba–Sb (3.48 to 3.73 Å) and 8.5 Zn–Sb (2.65 to 2.79 Å) bonds per nm², for the two new faces together.", "The remaining notes are on the crystal's structure and ground state.", "Learned potentials relaxed some other structures of this formula and put them higher, and DFT didn't calculate them, so one may still be lower.", "In r²SCAN+rVV10, a gap as narrow as this crystal's is often half the real one, or less."]}, "run_times": {"this_property": ["The learned potential PET-OMat, first guess at the structure, which DFT may not use (20 atoms): 13 s on 4 vCPUs (Intel Xeon).", "The learned potential PET-OMat, screening and relaxations of candidate slabs, 3 runs (at most 112 atoms): from 48 s (1 face) to 6.2 min (12 faces) on 16 vCPUs (AMD EPYC), summing to 8.1 min.", "r²SCAN+rVV10 relaxation in a fixed cell, 4 runs (cell with vacuum): from 32 s (20 atoms, 36 k-points, 6 steps) to 71 s (20 atoms, 36 k-points, 8 steps) on 16 vCPUs (AMD EPYC), summing to 3.2 min.", "r²SCAN+rVV10 single point, 7 runs: from 29 s (20 atoms, 455 k-points) to 69 s (40 atoms, 52 k-points, cell with vacuum) on 16 vCPUs (AMD EPYC), summing to 4.8 min.", "r²SCAN+rVV10 single point with band energies, 4 runs (bands at 21 k-points, cell with vacuum): from 40 s (20 atoms, 78 k-points) to 1.7 min (40 atoms, 52 k-points) on 16 vCPUs (AMD EPYC), summing to 4.3 min.", "Together these used 5.5 vCPU-hours.", "These runs were for 4 cuts of its faces together."]}}